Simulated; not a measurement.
{"formula": "La2Ni2In", "space_group": "Pbam", "property": "dilute substitutional solute", "of": {"solute": "Rh"}, "method": {"name": "r²SCAN supercell, relaxed in a fixed cell and corrected for its strain", "program": "dft", "known_error": "In pure non-magnetic metals, plain r²SCAN missed 22 measured heats of solution by 0.13 eV on average and up to 0.5, 32 changes of volume by 0.6 Å³ and up to 3.8, with transition metals' the worst, and 18 bindings with a vacancy by 0.07 eV and up to 0.2, and all three heats at saturation were 0.3 to 0.7 eV too high; no compound was checked."}, "notes": ["One atom of Rh took the place of one of Ni or In or La in a supercell of 80 atoms that repeats every 10.9 Å, and the atoms were relaxed in the fixed cell. Each of five unlike sites was calculated.", "An element's sites are numbered in the order in which the structure lists them."], "values": {"replaces": "Ni", "site": ["Ni", "4h", 0.1912, 0.8185, 0.5], "heat_of_solution_from_its_element_eV": -1.25, "chemical_potential_of_the_replaced_atom_for_that_heat_from_its_element_eV": -0.35, "heat_of_solution_at_saturation_eV": 0.11, "change_of_volume_Å3_per_solute_atom": 2.8}, "structure": {"cell": {"a": 7.619, "b": 15.439, "c": 3.889}, "sites": [["La", "4g", 0.1099, 0.2162, 0], ["La", "4g", 0.2445, 0.9641, 0], ["Ni", "4h", 0.0551, 0.0744, 0.5], ["Ni", "4h", 0.1912, 0.8185, 0.5], ["In", "4h", 0.0737, 0.6284, 0.5]], "relaxed_in": "r²SCAN", "starting_structure": "a calculated one from the Materials Project"}, "ground_state": {"method": "r²SCAN", "program": "dft", "energy_above_hull_meV_per_atom": 0, "magnetic_order": "none"}, "notes_on_the_results": {"notes": ["Its heat of solution on Ni2 is −1.25 eV, counted from fcc Rh (space group Fm-3m), so dissolving it gives off heat. That is for the growth of the host that favours the solute most, with a chemical potential, counted from the element at 0 K, of −0.35 eV for Ni, in equilibrium with solid LaNi from the Materials Project and solid La₁₁Ni₄In₉ from the Materials Project. The heat would be −1.18 eV on Ni1, −0.44 eV on In, 1.43 eV on La1 and 1.57 eV on La2, in the growth that favours each. So those differences needn't be site preferences. The Rh prefers the site of Ni2 to that of In by 0.81 eV where the host is grown poorest in Ni, the site of Ni2 to that of In by 0.76 eV where it is poorest in In, and the site of Ni2 to that of In by 0.86 eV where it is poorest in La. At saturation the heat on Ni2 is 0.11 eV, with chemical potentials, counted from the elements at 0 K, of −1.25 eV for Rh and −0.24 eV for Ni, in equilibrium with solid LaRh from Alexandria and solid LaNiIn from OQMD. That heat depends on how stable solid LaRh and solid LaNiIn really are, for which only a predicted structure was used. The higher the heat at saturation, the less dissolves.", "With the Rh on Ni2, relaxing moves the nearest atoms: 1 Ni by 0.09 Å outwards; 4 La by under 0.01 Å. The Rh ends 0.07 Å off the site, and as nearest neighbours has 1 Ni at 2.66 Å, 6 La at 2.88 to 3.11 Å and 2 In at 2.98 to 3.07 Å. By the cell's stress and the host's bulk modulus, each atom of Rh would swell the crystal by 2.8 Å³, or 12% of a mean atom's volume. The Rh has next to no moment.", "On Ni1 the Rh would change the volume by +3.3 Å³, and has 2 Ni at 2.58 to 2.64 Å, 6 La at 2.94 to 3.09 Å and 1 In at 2.94 Å. On In it would change the volume by −13.3 Å³, and has 3 Ni at 2.99 to 3.27 Å and 8 La at 3.22 to 3.36 Å. On La1 it would change the volume by −23.5 Å³, and has 6 Ni at 2.62 to 2.69 Å and 4 In at 2.95 to 3.30 Å. On La2 it would change the volume by −17.7 Å³, ends 0.60 Å off the site, and has 6 Ni at 2.64 to 2.72 Å.", "No site between the atoms was calculated. Each cell was relaxed again after the Rh had been pushed 0.3 Å off its place, so that no symmetry could hold it. That gained no more than 0.02 eV. A lower form may still have been missed. Zero-point motion and the entropy of vibrations are left out."]}, "run_times": {"this_property": ["Choice of a supercell: 2 s on 16 vCPUs (AMD EPYC).", "r²SCAN single point, 15 runs: from 48 s (20 atoms, 432 k-points) to 12 min (80 atoms, 108 k-points) on 16 vCPUs, summing to 69 min.", "r²SCAN relaxation in a fixed cell, 15 runs (80 atoms, 8 k-points): from 62 s (4 steps) to 7.5 min (8 steps) on 16 vCPUs, summing to 34 min.", "Together these used 27 vCPU-hours.", "Its runs, timed or not, include those on the perfect crystal, but not any shared ones behind its elements' energies and its competing phases."]}}